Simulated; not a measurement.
{"step": "Ir(CH3CH(CH2)CH3)(CO)3* → Ir(CO)3* + CH3CH(CH2)CH3*", "abbreviations": {"CH3CH(CH2)CH3": "isobutyl, C4H9"}, "face": "IrAl(110)", "about": "Part of a network of reactions for the thermal atomic layer deposition of IrAl on itself. The slab was cut from the crystal at rev-vdW-DF2's lattice (a = 3.006 Å), and is 6.5 Å thick, with its lowest 50% of atoms held and Al and Ir outermost. In rev-vdW-DF2 it had the lowest surface energy, by only 1 to 3%, of 8 endings of 5 low-index faces that aren't polar, each in its smallest cell, at chemical potentials midway between those of the film's equilibria with its two neighbouring solids. In rev-vdW-DF2's tests of this slab with Cl, CO and an adatom, a finer k-mesh than the energies' moved an energy of adsorption by up to 0.04 eV (2.2%), a wider cell (where the site was the same) by 0.02 eV (1.0%), and more held layers by 0.08 eV (4.1%), where the percentages are of those energies' mean size.", "method": "Plane-wave PAW DFT in our DFT code. rev-vdW-DF2 made the structures and vibrations, from starts that learned potentials proposed, and r²SCAN+rVV10, optB88-vdW and RPBE are single points on those structures. optB88-vdW is close kin to rev-vdW-DF2, so their agreement shows little, and RPBE has no dispersion, so it binds large fragments too weakly. A star marks what is adsorbed. Each fragment is alone in its cell on a clean face, where a film that grows is crowded and rough. Energies are electronic, with no zero-point energy unless they say so. The slab is Al56Ir56, with its lowest 56 atoms held, in a cell of 1.79 nm² by 25 Å, with a dipole correction. Its k-mesh is 2×2 shifted for structures and 2×2 shifted for energies, which are extrapolated from a Gaussian smearing of 0.2 eV. Each energy had a search for lower electronic states. rev-vdW-DF2's also tested for a magnet, and the other methods have spin only where it found one. Wavenumbers are with the slab held still, so by the reduced mass the stretch of a bond to one of its atoms is too low, by up to about half where that atom is much the lighter. Reactants and products are each at their lowest found, and apart, from runs that aren't among those timed here. Atoms count as bonded within 1.22 times the sum of their covalent radii plus 0.1 Å, and hollows of different stacking aren't told apart.", "search": "The learned potential PET-MAD began 18 scans and 40 guesses with the bonds half made, and refined the lowest, which it also tried at 24 other places. Another learned potential climbed from 32 copies of the lowest tops. DFT tried 3 of the lowest paths, and a lower one may exist. Moves between sites and conformers are taken to be faster than the step. One calculator jumped between all these structures, which is the likely cause of any warning on its trajectory's energy.", "known_errors": ["Against 15 barriers of small molecules on Ru, Rh, Ir and NiAl, derived from measurements (three are those of functionals that match molecular beams, one of them RPBE), the mean absolute error was 0.41 eV (46% of the mean size) in rev-vdW-DF2, 0.50 (55%) in r²SCAN+rVV10, 0.35 (39%) in optB88-vdW and 0.16 (18%) in RPBE. On average rev-vdW-DF2 put the 7 from the gas 0.56 eV (77%) too low, the 5 splittings on the surface 0.29 eV (31%) too low and the 3 recombinations 0.28 eV (22%) too high. In rev-vdW-DF2, 29 differences between them of over 0.2 eV (0.87 on average) were 58% off, and 86% had the right sign. So rev-vdW-DF2 missed our pass mark (0.2 eV and 25%, with differences under 50% off and 85% right in sign). RPBE met it. Trends between faces are barely tested. No measured case had a halogen, a precursor or a large ligand, or was on Mo or a silicide.", "In all 26 whole reactions that were checked against tabulated enthalpies (of metal halides, carbonyls and RuO₄), all four methods put the way from the gaseous precursor to the film too far uphill, by a mean 1.6 to 1.9 eV a molecule (47% to 57% of the mean size). Their spread doesn't show this error, and how it's shared among the steps is unknown.", "A random 162 steps were searched again on PET-MAD alone, about three times as hard and from another seed. In rev-vdW-DF2 its top was over 0.1 eV lower (about 14% of a typical barrier) in 24, and that much higher in 11. Only 10 of the lower ones were converged saddles that lead to the products, and those were at most 0.5 eV lower.", "As a test of the program alone, VASP made r²SCAN+rVV10 single points on the same structures for 1099 steps of smaller fragments without spin. Its barriers differed from our DFT code's by a mean 0.004 eV (0.6% of their mean size), and by at most 0.03."], "outcome": "The top is a saddle that was converged on DFT's forces, with a negative curvature along its mode. DFT relaxations from its two sides gave the structures before and after it. Those could stop at 0.05 eV/Å, so either may be a shelf and no true minimum.", "reaction_energy_eV": {"rev-vdW-DF2": -0.13, "r²SCAN+rVV10": -0.01, "optB88-vdW": -0.1, "RPBE": -0.34, "range": "0.33 eV, 228% of their mean size (0.12 eV without RPBE)", "signs": "too near zero to tell"}, "in_rev-vdW-DF2": {"apart": {"Ir(CH3CH(CH2)CH3)(CO)3*": "Ir to 1 Al and 2 Ir; C to 1 Ir (×2)", "Ir(CO)3*": "Ir to 2 Al and 2 Ir; C to 1 Ir (×2)", "CH3CH(CH2)CH3*": "C to 1 Ir"}, "along_the_path": {"before": {"eV_against_the_top_on_the_structures_mesh": -1.17, "parting_Ir1–C2_Å": 2.13, "bonded": "Ir to 1 Al and 2 Ir; C to 1 Ir (×2)"}, "top": {"eV_against_the_top_on_the_structures_mesh": 0.0, "parting_Ir1–C2_Å": 2.64, "bonded": "Ir to 1 Al and 2 Ir; C to 1 Ir (×3); H to 1 Ir"}, "after": {"parting_Ir1–C2_Å": 3.84, "bonded": "Ir to 1 Al and 2 Ir; C to 1 Ir (×3)"}}, "at_the_top": {"bonds_to_the_slab_Å": {"Ir1–Al(s)": [2.49], "Ir1–Ir(s)": [2.82, 2.86], "C2–Ir(s)": [2.44], "H3–Ir(s)": [1.82], "C15–Ir(s)": [2.06], "C17–Ir(s)": [2.06]}, "own_bonds_Å": {"C2–H3": 1.2, "C2–C5": 1.54, "C5–C7": 1.52, "C5–C11": 1.54, "Ir1–C15": 2.02, "C15–O16": 1.19, "Ir1–C17": 2.01, "C17–O18": 1.19, "Ir1–C19": 1.88, "C19–O20": 1.16}, "bader_charge_e": -1.03, "bader_charges_e": {"Ir1": 0.01, "C2": -0.33, "C5": 0.09, "C7": -0.01, "C11": 0.02, "C15": 0.79, "O16": -1.1, "C17": 0.75, "O18": -1.11, "C19": 0.93, "O20": -1.09}, "work_function_eV": {"clean": 5.18, "with_it": 5.28}, "d_band_centre_of_the_bonded_atoms_when_clean_eV": -1.7, "largest_move_of_a_slab_atom_Å": 0.2, "wavenumbers_cm-1": "198i 43 52 61 65 72 76 87 92 124 129 146 179 221 224 247 313 368 380 394 416 423 436 440 457 469 489 501 517 560 780 894 901 936 955 1065 1087 1157 1195 1258 1287 1330 1358 1396 1426 1436 1446 1462 1726 1771 1905 1986 2789 2919 2935 2949 2982 2986 2990 3008", "structure_Å": "Ir1 0.00 0.00 2.05; C2 -0.46 2.60 2.11; H3 -0.92 3.61 1.66; H4 -1.43 2.25 2.48; C5 0.40 3.17 3.26; H6 0.48 2.36 4.01; C7 1.82 3.57 2.90; H8 2.40 2.74 2.46; H9 2.38 3.90 3.79; H10 1.82 4.42 2.18; C11 -0.33 4.35 3.92; H12 -1.35 4.07 4.22; H13 -0.41 5.20 3.22; H14 0.21 4.70 4.81; C15 2.02 0.08 2.02; O16 2.85 0.10 2.86; C17 -0.22 -1.99 1.93; O18 -0.21 -2.91 2.69; C19 -0.58 0.13 3.84; O20 -0.99 0.21 4.91; Al(s) -0.66 1.00 -0.13; Ir(s) 1.94 0.04 -0.04; Ir(s) -0.55 -1.74 -0.09; Ir(s) -0.60 3.55 -0.13"}}, "notes": ["Whatever has over nine atoms other than H is in a wider cell than the rest. Each energy is taken against its own cell's clean slab."], "run_times": ["a search for a fragment's poses with the learned potential PET-MAD (132 atoms): 1,326 s on 16 vCPUs (Intel Xeon).", "a search for a step's saddles with the learned potential PET-MAD (132 atoms): 2,272 s on 16 vCPUs (AMD EPYC).", "rev-vdW-DF2 search for a saddle and its ends in our DFT code, with the learned potential PET-MAD choosing the steps, 2 runs (132 atoms): 3,019 to 3,267 s each on 16 vCPUs (Intel Xeon).", "rev-vdW-DF2 relaxation of a slab in our DFT code (112 atoms): 81 s on 16 vCPUs (AMD EPYC).", "rev-vdW-DF2 single point on a slab in our DFT code, with a search for lower electronic states, 3 runs (112 to 132 atoms): 57 to 543 s each on 16 vCPUs (AMD EPYC).", "r²SCAN+rVV10 single point on a slab in our DFT code, with a search for lower electronic states, 2 runs (112 to 132 atoms): 184 to 245 s each on 16 vCPUs (AMD EPYC).", "optB88-vdW single point on a slab in our DFT code, with a search for lower electronic states, 2 runs (112 to 132 atoms): 75 to 173 s each on 16 vCPUs (AMD EPYC, Intel Xeon).", "RPBE single point on a slab in our DFT code, with a search for lower electronic states, 2 runs (112 to 132 atoms): 50 to 101 s each on 16 vCPUs (AMD EPYC, Intel Xeon).", "searches for saddles and their ends with a learned potential, and not DFT (132 atoms): 19 s on one shared H100.", "rev-vdW-DF2 force constants of an adsorbate by finite differences in our DFT code, 4 runs (132 atoms): 760 to 2,656 s each on 16 vCPUs (AMD EPYC, Intel Xeon)."]}